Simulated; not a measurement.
{"film": "amorphous In–Zn oxide (In:Zn = 1:1)", "defect": "one added H", "series": "Added H atoms in amorphous In–Zn oxide (In:Zn = 1:1), from site to site", "method": "Plane-wave PAW DFT in our DFT code, at the one k-point (¼, ¼, ¼) and at the film's own fixed lattice. r²SCAN found the structures, with the middle of a smooth cutoff at 330 eV in the searches and then at 540 eV. HSE06, DD-PBE0 and HISS are single points at those structures, at 510 eV. DD-PBE0 has 1/ε∞ = 0.248 of exact exchange, by the film's calculated ε∞, and HISS is a double range-separated hybrid. An even number of electrons was relaxed without spin, and then tested for a lower magnetic state in r²SCAN, but in the hybrids only at saddles with a narrow gap. \"HSE06, relaxed\" is no single point, but has each structure converged again in HSE06. At each charge DFT relaxed starting structures about the site, and for a full shell that stayed there a learned potential proposed more. The lowest form at the site was taken, which needn't be the lowest in the cell. Where hops were searched, it then settled, step by step, into any lower minimum that it reaches with its electrons kept, either over less than 0.2 eV or, if that minimum is no hop away, by a way no higher than its lowest hop. Values are for the settled form unless they say otherwise. H was searched throughout one sphere, of radius 3.5 Å about an O, so its forms lie at different places. At +1 it's a hydroxyl. At −1 it was searched as H⁻ on metal, and separately as a hydroxyl beside two electrons that metals trap within 4.2 Å of the H, and a level takes the lower of those in each method unless it says otherwise. That second search mostly began by drawing two metals together as the O between them made way. It had no learned potential, hops or settling, so how fast its form arises is unknown, and charge 0 wasn't started from it. A hop moves an O or H by over 1.5 Å to another site, or changes what an H is bonded to. It keeps any trapped electrons at every minimum and saddle on its way, and in r²SCAN has a barrier back of at least 0.15 eV. Its barrier is r²SCAN's highest saddle over the start, with no zero-point energy or correction for images. Where it has several, those within 0.1 eV of that one were tested too, and some lower ones, as where its prefactor is large. Its rate adds the waiting time over any of them that lengthens the wait by a quarter or more in some method. An untested one may still be the slowest. A rate is along that one way, and counts no time in any minimum but the start. A hop's end may fall further. A single hop may be undone, so these aren't the activation energies of diffusion. Climbing-image nudged elastic bands (NEBs) ran towards the likeliest neighbouring minima. A saddle was sought at each hump, and any that converged was relaxed down both sides, until saddles, or NEBs with no hump, joined the two ends, or a few rounds had run. The lowest hops found are given, with each sort of end in turn. Rates are from harmonic transition-state theory with quantum modes and no thermal expansion, times Skodje and Truhlar's tunnelling factor for a parabolic barrier. A prefactor is one saddle's rate divided by exp(−barrier/kT), so it includes the zero-point energy, which the barrier leaves out. Every method's rate has r²SCAN's prefactor, in which any other mode within 15 cm⁻¹ of zero counts as 15. The modes are the whole cell's, at the lower cutoff. Structures and charges are r²SCAN's. In, Ga and Zn count as bonded to O within 2.65, 2.35 and 2.5 Å, and to H within 2.45, 2.2 and 2.25. A bond to O is broken or made if it passes that by 0.15 Å on both sides. Coordinates are in Å from the O, the vacant site, the H or the middle of two H.", "film's_making": "The film is modelled by 7 cubic, periodic and stoichiometric cells of 162 atoms, with no surface and no hydrogen of their own. A learned potential cooled each from a melt, at 10 K/ps from 1,900 to 700 K, at no pressure. 5 more of this film's cells were dropped for beginning to crystallise. r²SCAN relaxed the cells to zero pressure, though a cube keeps a shear stress of about 1 GPa, and aged them: it put a vacancy (neutral, and +2) or a proton at each O, or a hydride beside each metal atom, relaxed, undid that and relaxed again, and kept any form that was over 0.04 eV lower with no O–O or metal–metal bond. A wider search can still find lower ones. A sputtered or ALD film isn't made so, and its structure may differ.", "known_errors": "At 34 sites r²SCAN's search was repeated with twice the effort and another seed. Of their 50 lowest barriers, 37 stayed within 0.05 eV. The rest moved by a median of 24%, and three several-fold, mostly as the defect began in another form. At the full cutoff and with opposite finite differences, 12 hops' r²SCAN prefactors moved by 0.08 of a decade (root mean square; 20%), but the harmonic approximation itself wasn't tested. Converged again in cells eight times as large, in r²SCAN at the lower cutoff, 61 barriers moved by 0.10 eV (root mean square; 12% of their mean), and most where the defect rearranges the film widely. Nine more had saddles whose filled level lay over r²SCAN's conduction edge or within 0.3 eV of it, and at least four of those ionised. Even with their electrons kept at the defect, the nine fell by 25% on average (17% in HSE06 at those structures), and two by over 75%. At the same structures, 31 r²SCAN barriers differed in VASP by 0.05 eV (root mean square; 6%). Against the RPA at the same structures, 36 barriers of defects with H were on average 12% lower in r²SCAN, and 7 to 8% in HSE06 and DD-PBE0, while HISS's scattered by 12%. For 24 of bare vacancies, the root mean square difference was 5% in HSE06 and DD-PBE0, 10% in r²SCAN and 14% in HISS. ", "lab_check": "We found no measurement of single hops in a film, or of H⁻'s, so only H⁺'s long-range diffusion was tested. For H⁺ in crystalline In₂O₃, HSE06's diffusivity at 450 °C was 6 times the measured one, within our bar of 30 times, but its activation energy was 44% (0.21 eV) too high, which misses our bar of 25%. In amorphous InGaZnO₄, HSE06's diffusivity (a geometric mean of eight cells) was off from four measured ones by a factor of 12 (from the logarithms' root mean square), within the bar of 30, being about 12 times too low at 100 °C and 19 times too high at 400. Its activation energy was 54% (0.44 eV) over the slope through those four, which misses the bar of 25%, and the other methods' were 46 to 68% over. The search was widened after the first comparison, in which HSE06 had a factor of 14 and 61%. The four are from one study, by way of a later paper's figure, of films rich in H whose ratio we took to be 1:1:1, and don't lie on one line: deuterium's slope up to 200 °C is 0.89 eV, and H's from 300 °C is 1.29. In crystalline ZnO, where we set no bar as measured slopes disagree, HSE06's diffusivity at 300 °C was about 85 times two measured ones, which traps may lower. Models of films' anneals and transistors' drift that were built on like calculations have missed their tests against measurements.", "cell": {"atoms": "In36 Zn36 O90", "side_Å": 12.81, "film's_density_g/cm³": 6.32}, "site": "cell 7, site 108, an O that was chosen at random, apart from its cell's others", "charges": [{"charge": "+1", "start": {"hydrogen_is": "a hydroxyl", "hydrogen": [{"nearest_O_Å": 0.984, "next_O_Å": 1.83, "between_those_O_Å": 2.77, "nearest_O's_metals": "Zn at 2.03 Å (5 O), In at 2.27 Å (6 O), In at 2.36 Å (5 O)", "Bader_charge_e": 0.6}]}, "search": "20 relaxations at neighbouring places, 30 NEBs and 36 saddles", "hops": [{"hop": "the proton moves to another O", "saddles_on_the_way": 2, "at_the_highest": "a rearrangement on the way", "H_moves_Å": [0.88], "film's_change": {"furthest_move": "Zn by 0.95 Å", "move_over_0.5_Å": "1 Zn and 3 O", "bonds_broken": "1 In–O and 3 Zn–O", "bonds_made": "2 Zn–O"}, "saddle": {"its_unstable_mode_moves_most": "O", "hydrogen": [{"nearest_O_Å": 0.968, "next_O_Å": 2.21, "between_those_O_Å": 2.68, "nearest_O's_metals": "Zn at 1.95 Å (4 O), Zn at 2.12 Å (4 O), In at 2.44 Å (5 O)", "Bader_charge_e": 0.58}], "moving_O's_metals": "In at 2.07 Å (5 O), In at 2.12 Å (5 O), Zn at 2.36 Å (5 O)", "atoms_within_3.5_Å_of_the_moving_O_xyz": "O 0.00 0.00 0.00; In -0.31 -2.01 -0.37; In 0.51 1.96 0.62; Zn 2.06 -0.80 0.85; Zn -1.25 0.42 -2.29; H 1.06 1.60 -2.08; O -1.63 -1.52 -2.00; O 2.64 1.20 0.84; O 1.02 -2.53 1.29; O 0.47 1.24 -2.75; In -2.88 -0.41 0.97; O -0.21 1.88 2.62; O 2.89 -1.23 -0.81; O -2.05 -2.45 0.71; O -0.77 3.14 -0.65; O -2.74 1.65 0.96", "imaginary_wavenumber_cm⁻¹": 120}, "end": {"hydrogen_is": "a hydroxyl", "hydrogen": [{"nearest_O_Å": 1.0, "next_O_Å": 1.67, "between_those_O_Å": 2.62, "nearest_O's_metals": "Zn at 2.07 Å (4 O), Zn at 2.15 Å (4 O), In at 2.16 Å (5 O)", "Bader_charge_e": 0.61}]}, "end_over_the_start_eV": {"r²SCAN": 0.42, "HSE06": 0.33, "DD-PBE0": 0.33, "HISS": 0.23, "HSE06, relaxed": 0.34}, "barrier_eV": {"r²SCAN": 0.59, "HSE06": 0.5, "DD-PBE0": 0.5, "HISS": 0.4, "HSE06, relaxed": 0.51}, "barrier's_range_across_methods": {"eV": 0.19, "percent_of_their_mean": 38}, "zero-point_change_eV": 0.01, "rates": {"100 °C": {"prefactor_THz": 5.4, "log10_of_the_rate_per_second": {"r²SCAN": 4.8, "HSE06": 6.0, "DD-PBE0": 6.0, "HISS": 7.4, "HSE06, relaxed": 5.9}, "range_in_decades": 2.6, "H's_rate_over_D's": 1.0}, "250 °C": {"prefactor_THz": 6.2, "log10_of_the_rate_per_second": {"r²SCAN": 7.1, "HSE06": 8.0, "DD-PBE0": 8.0, "HISS": 9.0, "HSE06, relaxed": 7.9}, "range_in_decades": 1.8, "H's_rate_over_D's": 1.0}, "400 °C": {"prefactor_THz": 6.8, "log10_of_the_rate_per_second": {"r²SCAN": 8.4, "HSE06": 9.1, "DD-PBE0": 9.1, "HISS": 9.8, "HSE06, relaxed": 9.0}, "range_in_decades": 1.4, "H's_rate_over_D's": 1.0}}}, {"hop": "the proton moves to another O", "saddles_on_the_way": 2, "at_the_highest": "a rearrangement on the way", "H_moves_Å": [3.17], "film's_change": {"furthest_move": "O by 1.30 Å", "move_over_0.5_Å": "3 O, 1 Zn and 1 In", "bonds_broken": "2 In–O and 2 Zn–O", "bonds_made": "1 In–O and 2 Zn–O"}, "saddle": {"its_unstable_mode_moves_most": "H", "hydrogen": [{"nearest_O_Å": 0.968, "next_O_Å": 2.23, "between_those_O_Å": 3.16, "nearest_O's_metals": "Zn at 1.95 Å (5 O), In at 2.20 Å (5 O)", "Bader_charge_e": 0.53}], "atoms_within_3.5_Å_of_the_moving_H_xyz": "H 0.00 0.00 0.00; O -0.24 0.94 0.05; Zn 2.04 -0.18 -0.69; O 1.02 -1.88 -0.62; Zn -1.76 0.71 1.25; Zn -0.99 -2.07 -0.71; O -0.89 -0.74 -2.16; In -0.54 1.39 -2.08; O -2.01 -1.39 0.91; O 1.65 1.10 -2.20; O 2.74 1.41 0.27; O -1.00 0.14 3.02; In -0.76 -1.92 2.64", "imaginary_wavenumber_cm⁻¹": 81}, "end": {"hydrogen_is": "a hydroxyl", "hydrogen": [{"nearest_O_Å": 1.005, "next_O_Å": 1.59, "between_those_O_Å": 2.59, "nearest_O's_metals": "Zn at 1.90 Å (4 O), Zn at 1.96 Å (4 O), Zn at 2.31 Å (6 O)", "Bader_charge_e": 0.6}]}, "end_over_the_start_eV": {"r²SCAN": 0.41, "HSE06": 0.29, "DD-PBE0": 0.29, "HISS": 0.18, "HSE06, relaxed": 0.3}, "barrier_eV": {"r²SCAN": 0.71, "HSE06": 0.66, "DD-PBE0": 0.67, "HISS": 0.6}, "barrier's_range_across_methods": {"eV": 0.11, "percent_of_their_mean": 17}, "zero-point_change_eV": 0.02, "other_saddles_that_slow_it": [{"over_r²SCAN's_highest_eV": {"r²SCAN": -0.04, "HSE06": -0.09, "DD-PBE0": -0.09, "HISS": -0.09}, "imaginary_wavenumber_cm⁻¹": 610, "zero-point_change_eV": -0.07, "prefactor_THz": {"100 °C": 19.0, "250 °C": 9.1, "400 °C": 6.0}}], "rates": {"100 °C": {"prefactor_THz": 2.6, "log10_of_the_rate_per_second": {"r²SCAN": 2.8, "HSE06": 3.4, "DD-PBE0": 3.4, "HISS": 4.3}, "range_in_decades": 1.5, "H's_rate_over_D's": 1.1}, "250 °C": {"prefactor_THz": 3.1, "log10_of_the_rate_per_second": {"r²SCAN": 5.6, "HSE06": 6.1, "DD-PBE0": 6.0, "HISS": 6.7}, "range_in_decades": 1.1, "H's_rate_over_D's": 1.2}, "400 °C": {"prefactor_THz": 3.4, "log10_of_the_rate_per_second": {"r²SCAN": 7.1, "HSE06": 7.5, "DD-PBE0": 7.5, "HISS": 8.0}, "range_in_decades": 0.9, "H's_rate_over_D's": 1.2}}, "notes": ["At the saddle, a run in relaxed HSE06 failed.", "Its rates, and H's over D's (in r²SCAN), count the other saddle given too, while the barrier and the prefactor beside them are those of r²SCAN's highest alone. A height over it is from single points at both saddles, as the search left them, with spin tested only at a narrow gap."]}, {"hop": "the proton moves to another O", "saddles_on_the_way": 2, "H_moves_Å": [1.9], "film's_change": {"furthest_move": "O by 0.80 Å", "move_over_0.5_Å": "1 O and 1 Zn", "bonds_broken": "2 In–O and 2 Zn–O", "bonds_made": "1 Zn–O"}, "saddle": {"its_unstable_mode_moves_most": "H", "hydrogen": [{"nearest_O_Å": 1.214, "next_O_Å": 1.25, "between_those_O_Å": 2.45, "nearest_O's_metals": "In at 2.13 Å (5 O), In at 2.20 Å (5 O), Zn at 2.28 Å (5 O)", "Bader_charge_e": 0.6}], "atoms_within_3.5_Å_of_the_moving_H_xyz": "H 0.00 0.00 0.00; O -0.11 -0.52 1.09; O -0.05 0.58 -1.10; Zn -1.82 -0.19 -1.36; In 0.24 1.49 1.92; Zn 1.35 -0.50 -2.09; In -0.70 -2.55 0.87; O -1.15 2.67 0.75; O -2.04 -2.10 -0.77; Zn 1.74 -1.39 2.09; O 1.51 2.71 0.48; O 2.54 -1.79 0.42; In -0.16 2.97 -1.07; O 2.30 0.64 2.12; O 2.77 0.73 -1.51", "imaginary_wavenumber_cm⁻¹": 930}, "end": {"hydrogen_is": "a hydroxyl", "hydrogen": [{"nearest_O_Å": 0.984, "next_O_Å": 1.95, "between_those_O_Å": 2.89, "nearest_O's_metals": "In at 2.19 Å (5 O), In at 2.30 Å (5 O), Zn at 2.41 Å (5 O)", "Bader_charge_e": 0.58}]}, "end_over_the_start_eV": {"r²SCAN": 0.58, "HSE06": 0.49, "DD-PBE0": 0.5, "HISS": 0.43, "HSE06, relaxed": 0.51}, "barrier_eV": {"r²SCAN": 0.79, "HSE06": 0.71, "DD-PBE0": 0.71, "HISS": 0.71, "HSE06, relaxed": 0.72}, "barrier's_range_across_methods": {"eV": 0.08, "percent_of_their_mean": 11}, "zero-point_change_eV": -0.1, "rates": {"100 °C": {"prefactor_THz": 110.0, "log10_of_the_rate_per_second": {"r²SCAN": 3.4, "HSE06": 4.5, "DD-PBE0": 4.4, "HISS": 4.5, "HSE06, relaxed": 4.3}, "range_in_decades": 1.1, "H's_rate_over_D's": 4.7}, "250 °C": {"prefactor_THz": 36.0, "log10_of_the_rate_per_second": {"r²SCAN": 6.0, "HSE06": 6.7, "DD-PBE0": 6.7, "HISS": 6.7, "HSE06, relaxed": 6.6}, "range_in_decades": 0.8, "H's_rate_over_D's": 3.0}, "400 °C": {"prefactor_THz": 20.0, "log10_of_the_rate_per_second": {"r²SCAN": 7.4, "HSE06": 8.0, "DD-PBE0": 8.0, "HISS": 8.0, "HSE06, relaxed": 7.9}, "range_in_decades": 0.6, "H's_rate_over_D's": 2.4}}}]}, {"charge": "−1", "start": {"hydrogen_is": "H on metal", "hydrogen": [{"nearest_O_Å": 2.744, "its_metals": "In at 1.80 Å (5 O)", "Bader_charge_e": -0.42}]}, "search": "22 relaxations at neighbouring places, 13 NEBs and 15 saddles", "ionising": "It can give electrons to the conduction band, as it becomes a hydroxyl. In r²SCAN the lowest such way found has its top 0.73 eV over the start. That is only an upper bound, and has no rate, since the band lies well over its true edge at this k-point. That way is lower than any hop that was found at this charge, so in r²SCAN it would probably ionise first.", "hops": [{"hop": "H moves among the metals", "saddles_on_the_way": 2, "H_moves_Å": [2.84], "film's_change": {"furthest_move": "O by 1.17 Å", "move_over_0.5_Å": "2 O", "bonds_broken": "1 In–O", "bonds_made": "1 In–O"}, "saddle": {"its_unstable_mode_moves_most": "H", "hydrogen": [{"nearest_O_Å": 2.479, "its_metals": "In at 1.85 Å (4 O), Zn at 2.19 Å (4 O)", "Bader_charge_e": -0.41}], "atoms_within_3.5_Å_of_the_moving_H_xyz": "H 0.00 0.00 0.00; In -1.51 -1.04 0.20; Zn -0.06 1.10 1.89; O -2.01 0.85 1.17; O 1.92 0.70 1.61; O 1.67 -2.18 -0.11; O -1.32 -2.06 -1.61; Zn 2.45 -1.10 1.27; O -1.26 1.22 -2.56; In -2.44 2.04 -0.57; O -1.30 -2.52 1.64; In 0.47 2.32 -2.28", "imaginary_wavenumber_cm⁻¹": 104}, "end": {"hydrogen_is": "H on metal", "hydrogen": [{"nearest_O_Å": 2.371, "its_metals": "Zn at 1.74 Å (4 O), In at 1.86 Å (4 O)", "Bader_charge_e": -0.42}]}, "end_over_the_start_eV": {"r²SCAN": 0.57, "HSE06": 0.65, "DD-PBE0": 0.65, "HISS": 0.73}, "barrier_eV": {"r²SCAN": 0.78, "HSE06": 0.88, "DD-PBE0": 0.88, "HISS": 1.02}, "barrier's_range_across_methods": {"eV": 0.24, "percent_of_their_mean": 27}, "zero-point_change_eV": -0.04, "other_saddles_that_slow_it": [{"over_r²SCAN's_highest_eV": {"r²SCAN": -0.05, "HSE06": -0.04, "DD-PBE0": -0.04, "HISS": 0.01}, "imaginary_wavenumber_cm⁻¹": 113, "zero-point_change_eV": -0.08, "prefactor_THz": {"100 °C": 54.0, "250 °C": 35.0, "400 °C": 29.0}}], "rates": {"100 °C": {"prefactor_THz": 20.0, "log10_of_the_rate_per_second": {"r²SCAN": 2.7, "HSE06": 1.3, "DD-PBE0": 1.3, "HISS": -0.7}, "range_in_decades": 3.4, "H's_rate_over_D's": 1.2}, "250 °C": {"prefactor_THz": 17.0, "log10_of_the_rate_per_second": {"r²SCAN": 5.6, "HSE06": 4.6, "DD-PBE0": 4.6, "HISS": 3.2}, "range_in_decades": 2.5, "H's_rate_over_D's": 1.1}, "400 °C": {"prefactor_THz": 16.0, "log10_of_the_rate_per_second": {"r²SCAN": 7.3, "HSE06": 6.5, "DD-PBE0": 6.5, "HISS": 5.3}, "range_in_decades": 1.9, "H's_rate_over_D's": 1.1}}, "notes": ["Its rates, and H's over D's (in r²SCAN), count the other saddle given too, while the barrier and the prefactor beside them are those of r²SCAN's highest alone. A height over it is from single points at both saddles, as the search left them, with spin tested only at a narrow gap."]}, {"hop": "H moves among the metals", "saddles_on_the_way": 1, "H_moves_Å": [4.43], "film's_change": {"furthest_move": "O by 1.06 Å", "move_over_0.5_Å": "1 O", "bonds_made": "1 In–O"}, "saddle": {"its_unstable_mode_moves_most": "H", "hydrogen": [{"nearest_O_Å": 2.221, "its_metals": "In at 1.85 Å (5 O), In at 1.88 Å (4 O)", "Bader_charge_e": -0.4}], "atoms_within_3.5_Å_of_the_moving_H_xyz": "H 0.00 0.00 0.00; In -0.29 -1.69 -0.70; In 1.27 0.17 1.38; O 0.03 1.93 1.10; O -1.61 1.04 -1.44; O 1.22 -1.94 1.05; O 0.93 -0.95 -2.22; O -1.44 -2.13 1.04; Zn 1.10 0.98 -2.52; In -0.72 2.88 -0.72; In -1.74 1.49 2.18; O 3.10 0.75 0.50", "imaginary_wavenumber_cm⁻¹": 96}, "end": {"hydrogen_is": "H on metal", "hydrogen": [{"nearest_O_Å": 2.52, "its_metals": "Zn at 1.68 Å (3 O), In at 2.10 Å (5 O)", "Bader_charge_e": -0.45}]}, "end_over_the_start_eV": {"r²SCAN": 0.9, "HSE06": 0.96, "DD-PBE0": 0.97, "HISS": 1.08}, "barrier_eV": {"r²SCAN": 1.13, "HSE06": 1.03, "DD-PBE0": 1.04, "HISS": 0.99}, "barrier's_range_across_methods": {"eV": 0.14, "percent_of_their_mean": 13}, "zero-point_change_eV": 0.07, "rates": {"100 °C": {"prefactor_THz": 0.064, "log10_of_the_rate_per_second": {"r²SCAN": -4.5, "HSE06": -3.2, "DD-PBE0": -3.3, "HISS": -2.6}, "range_in_decades": 1.9, "H's_rate_over_D's": 0.9}, "250 °C": {"prefactor_THz": 0.095, "log10_of_the_rate_per_second": {"r²SCAN": 0.1, "HSE06": 1.0, "DD-PBE0": 0.9, "HISS": 1.4}, "range_in_decades": 1.3, "H's_rate_over_D's": 0.9}, "400 °C": {"prefactor_THz": 0.11, "log10_of_the_rate_per_second": {"r²SCAN": 2.6, "HSE06": 3.3, "DD-PBE0": 3.2, "HISS": 3.6}, "range_in_decades": 1.0, "H's_rate_over_D's": 1.0}}, "notes": ["At the end, relaxing in HSE06 led to another structure, with a move of 0.5 Å, so that has no value.", "In HISS there is little or no barrier back, so the end wouldn't last."]}], "notes": ["At the start, relaxing in HSE06 led to another structure, with a move of 0.6 Å, so that has no value."]}], "note_on_the_runs": "A run of rough relaxations has up to four, with the time of all and the steps of the longest.", "run_times": ["rough r²SCAN relaxations of a search, in our DFT code, 11 runs (163 atoms): 106 to 545 s each on 8 vCPUs (AMD EPYC).", "rough r²SCAN bands, with their saddles and descents, in our DFT code, 43 runs (163 atoms): 113 to 2,218 s each on 8 vCPUs (AMD EPYC).", "r²SCAN saddle search and single point, in our DFT code, 6 runs (163 atoms): 276 to 330 s each on 8 vCPUs (AMD EPYC).", "single points in HSE06, DD-PBE0, HISS, with the search for lower states, in our DFT code, 10 runs (163 atoms): 38 to 54 s each on one H200.", "HSE06 saddle search and single point, in our DFT code, 4 runs (163 atoms): 33 to 79 s each on one H200.", "r²SCAN relaxation and single point, in our DFT code, 5 runs (163 atoms): 171 to 249 s each on 8 vCPUs (AMD EPYC).", "HSE06 relaxation and single point, in our DFT code, 5 runs (163 atoms): 22 to 28 s each on one H200.", "the whole cell's rough r²SCAN force constants, by finite differences, in our DFT code, 7 runs (163 atoms): 150 to 188 s each on one H200.", "the whole cell's rough r²SCAN force constants, by finite differences, in our DFT code, 4 runs (163 atoms): 194 to 215 s each on one H100.", "single points in r²SCAN, HSE06, DD-PBE0, HISS, with the search for lower states, in our DFT code, 8 runs (163 atoms): 39 to 55 s each on one H100."]}